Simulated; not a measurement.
{"formula": "Cu3MnV4O14", "space_group": "P1", "property": "refractive index and optical absorption", "method": {"name": "r²SCAN+U by independent particles, moved to HSE06's gap, without excitons, local fields, phonons or spin–orbit coupling", "program": "dft", "known_error": "We have no test on magnets, and in our tests on 54 other crystals with direct gaps over 1.2 eV, it missed the refractive index measured below the gap by 3% on average."}, "notes": ["The onsets share the error of HSE06's gap. In our tests on 44 magnetic insulators of 3d metals, HSE06 missed the measured gap, mostly an edge of absorption, by 0.7 eV on average, and was usually too wide.", "The remaining notes are on the crystal's structure and ground state.", "r²SCAN binds monovalent Cu in oxides too weakly against divalent Cu and the metal, by about 0.1 eV for each Cu atom in our test against measurement. So it makes Cu₂O unstable against CuO and Cu, though the real one is stable.", "r²SCAN+U can choose the wrong magnetic order, or give one to a crystal that really has none."], "caution": "Some of these results are doubtful; see the notes after them.", "values": {"refractive_index_at_long_wavelengths": 2.2, "electronic_permittivity": 4.82, "refractive_index_at_589_nm": 3.01, "refractive_index_at_589_nm_by_polarisation": {"at 46° from b": 2.17, "at 15° from c": 2.94, "at 41° from a": 3.76}, "birefringence_at_long_wavelengths": 0.316, "birefringence_at_589_nm": 1.59, "abbe_number": null, "onset_of_direct_absorption_at_1_per_μm_eV": 2.11, "onset_above_band_gap_eV": 0.0, "onset_of_direct_absorption_at_10_per_μm_eV": 2.12, "direct_absorption_at_589_nm_per_μm": 0, "efficiency_of_an_ideal_solar_cell_0.5_μm_thick_by_direct_absorption_percent": 15.0}, "structure": {"cell": {"a": 5.544, "b": 5.642, "c": 10.129, "alpha": 104.22, "beta": 103.7, "gamma": 92.72}, "sites": [["Cu", "1a", 0, 0, 0], ["Cu", "1a", 0.1458, 0.8512, 0.501], ["Cu", "1a", 0.6179, 0.6046, 0.5278], ["Mn", "1a", 0.7828, 0.4944, 0.0346], ["V", "1a", 0.3744, 0.7739, 0.2268], ["V", "1a", 0.3721, 0.6776, 0.7982], ["V", "1a", 0.8444, 0.2277, 0.3044], ["V", "1a", 0.935, 0.2267, 0.7249], ["O", "1a", 0.0455, 0.0724, 0.3894], ["O", "1a", 0.0827, 0.7725, 0.119], ["O", "1a", 0.1898, 0.8597, 0.8737], ["O", "1a", 0.2475, 0.3652, 0.7674], ["O", "1a", 0.3692, 0.7138, 0.3866], ["O", "1a", 0.3846, 0.7333, 0.6373], ["O", "1a", 0.5408, 0.0651, 0.2584], ["O", "1a", 0.5176, 0.5602, 0.1421], ["O", "1a", 0.6578, 0.7199, 0.91], ["O", "1a", 0.7468, 0.4021, 0.6485], ["O", "1a", 0.8413, 0.512, 0.4093], ["O", "1a", 0.8639, 0.2148, 0.8825], ["O", "1a", 0.9217, 0.2479, 0.1506], ["O", "1a", 0.9127, 0.9439, 0.6124]], "relaxed_in": "r²SCAN+U (U = 1.7 eV on Mn and 1 eV on V)", "starting_structure": "a guess, made by putting other elements into another crystal's structure, and relaxing or resizing it with learned potentials"}, "ground_state": {"method": "r²SCAN+U", "program": "dft", "energy_above_hull_meV_per_atom": 5, "magnetic_order": "antiferromagnetic"}, "notes_on_the_results": {"notes": ["Every transition is moved up by 1.45 eV, which makes the least direct gap 2.11 eV, as in HSE06. That is also its band gap, to within 0.02 eV.", "The transition across r²SCAN+U's least direct gap is weak: its Kane energy 2|p|²/m is 0.05 eV, as a mean over polarisations. No transition at that point up to 3.0 eV higher has a mean Kane energy of 1 eV. But absorption is strong just above that gap, so the transition across the least direct gap doesn't describe the edge.", "The polarisations' onsets lie close together: their spread, from where one reaches 1 per μm to where all do, is 0.07 eV.", "Up to 9 eV, the mean ε₂, smoothed by 0.1 eV, has peaks of 2.9 at 2.2 eV, 1.6 at 3.5 eV and 5.6 at 6.6 eV.", "The mean index doesn't rise from 656 nm to 486, where it is 2.44 and 2.05, so it has no Abbe number.", "Sunlight (AM1.5G) offers 12.4 mA/cm² above the band gap of 2.10 eV, of which a film 500 nm thick on a mirror, with no reflection at its front, absorbs 9.1. With only the radiative loss of a perfect absorber with that gap, a film's efficiency would be 15.0%. That is as uncertain as the absorption near the edge.", "The shift exceeds the gap that it corrects, so the strength of the absorption near the edge is uncertain. Where that absorption is strong, the index is uncertain too, even at long wavelengths. In a magnet one shift for all transitions is crude, and those within an ion's own shell, which colour many such crystals, are missing.", "The remaining notes are on the crystal's structure and ground state.", "The crystal has moments on Cu, which has no U, and in our tests on such compounds the gap in r²SCAN+U was typically a third of HSE06's."]}, "run_times": {"this_property": ["HSE06 single point with band energies (44 atoms, 18 k-points, bands at 7 k-points, spin-polarised): 2.4 min on 32 vCPUs (AMD EPYC).", "r²SCAN+U single point with independent-particle optics (44 atoms, 72 k-points, 386 bands, k·p interpolation between the k-points, spin-polarised): 7.4 min on 16 vCPUs (AMD EPYC).", "r²SCAN+U single point with independent-particle optics (44 atoms, 72 k-points, 1 k-point for the optics, 106 empty bands, spin-polarised): 5.5 min on 16 vCPUs (AMD EPYC).", "Together these used 4.7 vCPU-hours."]}}